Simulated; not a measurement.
{"what": "The passage of one Cr atom through monolayer h-BN with a four-atom hole (one N and its three neighbours).", "series": ["Metals through monolayer h-BN with a four-atom hole (one N and its three neighbours) (the metal changes)", "Cr through openings in monolayer h-BN (the opening changes)"], "method": "Plane-wave PAW DFT in our DFT code, with a smooth cutoff about 510 eV, Gaussian smearing of 0.01 eV, a dipole correction and a search for lower electronic states at each minimum and top. Structures, and every value that names no other method, are from r²SCAN+rVV10 on Γ alone, at its own lattice constant. The values of HSE06+rVV10, rev-vdW-DF2, RPBE are single points at those structures, and not their own minima or saddles. HSE06's rVV10 has our DFT code's own fitted damping. RPBE has no dispersion. The periodic cell is neutral, with one guest, and the sheet free-standing, with no substrate, metal film or field. Energies are static, with no zero-point or thermal terms, and with collinear spin and no spin–orbit coupling.", "search": "The learned potential PET-MAD-S 1.6 proposed the structures: it dropped the atom on up to ten spots of each face (or of one, where they're alike) and put it at 16 random places in the sheet, all within 3.1 Å of the defect's middle, and relaxed 1 way through, of which 1 had its minima relaxed in DFT. The minima and tops given here were then relaxed in r²SCAN+rVV10, with every atom free and the cell fixed, the tops by a climbing elastic band. The atom was also dropped into the widest channel, and straight over the potential's best landing, in r²SCAN+rVV10 itself. The path is the lowest over all those hops, which may be joined through copies by symmetry. Hops that looked far lower than the highest weren't climbed. No path was tried on which the atom stays behind in place of one of the sheet's, so a lower route may exist.", "lab_check": "The barriers are unchecked, as we found no measured one for a metal's passage through a known opening. Against related measurements, mostly on supported sheets or bulk crystals, r²SCAN+rVV10 missed two of our marks. Taking a top under the free atom's energy plus 0.3 eV as passable, it gave 4 of 5 reported outcomes (3 of them inferred with DFT's help), but not the only one that was blocked, Au at bilayer silica. For K on graphene it gave a binding 46% (0.46 eV) stronger, and a height just over 7% lower, than those on graphite, against marks of 25% and 7%. It met our marks on 6 bond lengths in graphene's holes (1.2% off on average; 4 are EXAFS fits of N-doped carbon powders) and on adatoms' sites and magnetism (5 of 6 right, but not Co's site).", "known_errors": "The search can miss a lower path or minimum. A second one, with other random starts and twice the effort, moved 5 of 58 random cases' barriers by over 0.1 eV: one down by 0.4 eV (53%), and four up by 8 to 14%. Another learned potential led DFT to a barrier over 0.1 eV lower in 2 of 27 (by 4 to 5%), and to such a deeper minimum in 1 of 28 (by 7% of its binding). Cells about twice as large moved 10 barriers by 0.05 eV on average (1.5% of their mean, but 45% of the smallest), and their binding energies by up to 7%, though the cases that depend most on the k-mesh weren't among them. In 4 cases VASP, on the same structures, differed by up to 0.02 eV in the barrier (at most 8%) and up to 0.13 eV in the binding energy (29% of that one).", "definitions": "A minimum counts if the guest has pulled none of the sheet's atoms from its place and lies within 3.9 Å of the defect's axis, or else only where no other was found. A landing is the lowest such one that an atom dropped from that side relaxed into, which can lie within the sheet, or at which the proposed paths stopped at over 0.5 Å from the middle on that side, if the way from there has the same top. A barrier is the path's top over that landing, so it leaves out the energy to get away again afterwards. The binding energy is the free atom's and the empty sheet's, less that of the deepest minimum that counts, which needn't lie on the path. A height is over the sheet's middle plane, as that lies about the atom. The solid metal is antiferromagnetic bcc Cr.", "empty_sheet": {"cell": "B33N35", "unstrained_lattice_constant_A": 2.499, "faces_are_alike": true, "widest_straight_channel_radius_to_the_nuclei_A": 2.3, "buckling_A": 0.0, "cell_moment_muB": {"r²SCAN+rVV10": 0.0, "HSE06+rVV10": 0.0, "rev-vdW-DF2": 0.0, "RPBE": 0.0}, "highest_filled_and_lowest_empty_level_from_the_upper_vacuum_eV": {"r²SCAN+rVV10": [-5.93, -3.62], "HSE06+rVV10": [-6.51, -3.04]}, "about": "This is the lowest form that was found from starts near the plain cut. One whose atoms have hopped to other sites could be lower.", "largest_move_as_the_opening_relaxed_A": 0.48}, "free_atom_moment_muB": {"r²SCAN+rVV10": 6.0, "HSE06+rVV10": 6.0, "rev-vdW-DF2": 6.0, "RPBE": 6.0}, "outcome": "From above the atom relaxes as far as it does from below, so no barrier was found on the way in. What holds it back is the depth of its minimum. In r²SCAN+rVV10 the opening holds the atom 7.8 eV more tightly than the perfect sheet does, so getting away costs more than passing.", "energies": {"barrier_from_above_eV": {"r²SCAN+rVV10": 0.0}, "binding_energy_eV": {"r²SCAN+rVV10": 8.09, "HSE06+rVV10": 7.49, "rev-vdW-DF2": 7.18, "RPBE": 6.24}, "deepest_minimum_over_the_solid_metal_eV": {"r²SCAN+rVV10": -4.34}, "deepest_minimum_over_an_adatom_on_the_perfect_sheet_eV": {"r²SCAN+rVV10": -7.83, "HSE06+rVV10": -7.3, "rev-vdW-DF2": -6.94, "RPBE": -6.37}}, "agreement": {"binding_energy": "The 4 functionals span 1.85 eV (23% of r²SCAN+rVV10's value), and agree on the sign."}, "landing_from_above": {"height_A": 0.01, "nearest_neighbours_A": {"N": [1.86, 1.86]}, "guest_hirshfeld_moment_muB": 3.28, "guest_bader_charge_e": 1.53, "largest_move_of_a_sheet_atom_A": 0.51, "cell_moment_muB": {"r²SCAN+rVV10": 0.0, "HSE06+rVV10": 0.0, "rev-vdW-DF2": 0.0, "RPBE": 0.0}, "highest_filled_and_lowest_empty_level_from_the_upper_vacuum_eV": {"r²SCAN+rVV10": [-5.85, -5.45], "HSE06+rVV10": [-6.46, -5.38]}}, "structures": {"about": "Cartesian positions in Å, from r²SCAN+rVV10, of the guest and of 24 of the sheet's atoms about its way.", "cell": [[14.996, 0.0, 0.0], [-7.498, 12.987, 0.0], [0.0, 0.0, 14.0]], "empty": ["B -2.51 2.80 0.00", "N -1.40 1.83 0.00", "B 1.17 -3.57 0.00", "N 0.89 -2.13 0.00", "N 2.29 0.29 0.00", "B 0.00 2.41 0.00", "N 1.40 1.83 0.00", "N 0.00 4.07 0.00", "B 2.09 -1.20 0.00", "N 3.52 -2.03 0.00", "B 3.68 0.77 0.00", "N 4.93 0.02 0.00", "B 2.51 2.80 0.00", "N 3.78 2.18 0.00", "B 1.22 4.93 0.00", "N 2.48 4.26 0.00", "N -3.52 -2.03 0.00", "B -3.68 0.77 0.00", "N -2.29 0.29 0.00", "N -3.78 2.18 0.00", "B -1.17 -3.57 0.00", "N 0.00 -4.37 0.00", "B -2.09 -1.20 0.00", "N -0.89 -2.12 0.00"], "landing_from_above": ["Cr 0.68 0.39 0.01", "B -2.46 2.84 0.00", "N -1.21 2.12 -0.03", "B 1.23 -3.55 -0.02", "N 1.23 -2.11 0.02", "N 2.50 -0.04 0.02", "B -0.03 2.91 -0.02", "N 1.21 2.18 0.00", "N -0.01 4.35 -0.02", "B 2.50 -1.48 0.02", "N 3.77 -2.18 0.02", "B 3.74 0.72 0.03", "N 4.99 0.00 0.04", "B 2.49 2.88 0.00", "N 3.74 2.16 0.02", "B 1.24 5.06 -0.02", "N 2.50 4.32 -0.01", "N -3.75 -2.16 0.00", "B -3.74 0.73 0.12", "N -2.57 -0.04 0.26", "N -3.74 2.17 0.05", "B -1.23 -3.60 -0.13", "N 0.01 -4.32 -0.06", "B -2.46 -1.42 0.00", "N -1.32 -2.20 -0.26"]}, "run_times": ["relaxation with r²SCAN+rVV10 in our DFT code (2 atoms): 4 s on 8 vCPUs (AMD EPYC).", "starting structures, relaxed by the learned potential PET-MAD-S 1.6 (68 atoms): 63 s on 4 vCPUs (AMD EPYC).", "r²SCAN+rVV10 relaxations in our DFT code, with searches for lower electronic states, 25 runs (68 to 69 atoms): 26 to 740 s each on 16 vCPUs (AMD EPYC).", "a search for resting places and paths, by the learned potential PET-MAD-S 1.6 (69 atoms): 265 s on 8 vCPUs (AMD EPYC).", "single points in our DFT code, with searches for lower electronic states, by r²SCAN+rVV10, rev-vdW-DF2, RPBE, 3 runs (1 to 69 atoms): 37 to 180 s each on 16 vCPUs (AMD EPYC).", "HSE06+rVV10 single point in our DFT code, started from r²SCAN+rVV10's, with searches for lower electronic states, 2 runs (68 to 69 atoms): 16 to 37 s each on one H200.", "HSE06+rVV10 single point in our DFT code, started from r²SCAN+rVV10's, with searches for lower electronic states (1 atoms): 13 s on one H100.", "r²SCAN+rVV10 relaxation of the solid metal in our DFT code (2 atoms): 12 s on 8 vCPUs (AMD EPYC)."]}